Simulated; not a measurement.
{"formula": "Ca3PdAu3", "space_group": "C2/m", "property": "Mössbauer parameters", "of": {"nucleus": "197Au"}, "method": {"name": "r²SCAN", "program": "dft", "known_error": "Those of linear gold(I) were 11 to 38% too small, and those of square-planar gold(III) up to 1.9 mm/s off, most of all where the measured one is near zero."}, "notes": ["Spin–orbit coupling is left out, which can move the gradients at and beside Au. In our tests it moved some heavy elements' by next to nothing, and Bi's in Bi₂Se₃ by over half.", "The line was fitted to shifts from −1.47 to +2.45 mm/s, so one outside that range may be further off."], "caution": "Some of these results are doubtful; see the notes after them.", "values": {"sites": {"Au1": {"isomer_shift_mm_per_s": null, "quadrupole_splitting_mm_per_s": -1.71, "Vzz_1e21_V_per_m2": -14.9, "asymmetry": 0.7, "Vzz_axis": "towards a neighbouring Au"}, "Au2": {"isomer_shift_mm_per_s": null, "quadrupole_splitting_mm_per_s": 0.99, "Vzz_1e21_V_per_m2": 8.65, "asymmetry": 0.73, "Vzz_axis": "along b"}, "Au3": {"isomer_shift_mm_per_s": null, "quadrupole_splitting_mm_per_s": -2.53, "Vzz_1e21_V_per_m2": -22.4, "asymmetry": 0.64, "Vzz_axis": "towards a neighbouring Pd"}}}, "structure": {"cell": {"a": 10.882, "b": 4.128, "c": 15.375, "beta": 106.76}, "sites": [["Ca", "4i", 0.0282, 0, 0.389], ["Ca", "4i", 0.1084, 0, 0.9228], ["Ca", "4i", 0.2394, 0, 0.2379], ["Pd", "4i", 0.2785, 0, 0.6252], ["Au", "4i", 0.3664, 0, 0.4606], ["Au", "4i", 0.3866, 0, 0.9231], ["Au", "4i", 0.4865, 0, 0.7727]], "relaxed_in": "r²SCAN", "starting_structure": "a calculated one from the Alexandria database"}, "ground_state": {"method": "r²SCAN", "program": "dft", "energy_above_hull_meV_per_atom": 26, "magnetic_order": "none"}, "notes_on_the_results": {"notes": ["The parameters are for atoms at rest. Velocities are for the γ ray of 77.3 keV. The splitting has the sign of eQVzz, for the ground level's tabulated quadrupole moment Q of +547 mb (Stone, IAEA, INDC(NDS)-0833, 2021). A site's number counts its element's sites in the structure's order.", "At Au1 the isomer shift comes out as +4.71 mm/s.", "At Au2 the isomer shift comes out as +6.59 mm/s.", "At Au2, a coarser mesh of k-points changes the quadrupole splitting by 0.06 mm/s.", "At Au3 the isomer shift comes out as +6.41 mm/s.", "By Löwdin's projections in the DFT code, Au1's d orbitals hold 9.72 electrons, and dxy + dx²−y² − (dxz + dyz)/2 − dz² is +0.01, with z along the axis of Vzz; Au2's d orbitals hold 9.73 electrons, and dxy + dx²−y² − (dxz + dyz)/2 − dz² is −0.01, with z along the axis of Vzz; Au3's d orbitals hold 9.71 electrons, and dxy + dx²−y² − (dxz + dyz)/2 − dz² is +0.02, with z along the axis of Vzz. These counts move charge from anions to cations, so they compare only between sites with like neighbours, and to about 0.03 electron. A positive imbalance makes Vzz more positive, but uneven p orbitals, which aren't counted, often outweigh it.", "The isomer shift is against a source in Pt, from the density at the nucleus by a straight line that is fitted to the measured shifts of 12 sites. It misses those by nearly a fifth of their range, so the shift isn't given as a value."]}, "run_times": {"this_property": ["r²SCAN single point with electric field gradients (14 atoms, 720 k-points): 69 s on 16 vCPUs (Intel Xeon).", "r²SCAN single point with electric field gradients on a coarser k-mesh as a check (14 atoms, 288 k-points): 2.1 min on 4 vCPUs (Intel Xeon).", "r²SCAN single point (14 atoms, 288 k-points): 19 s on 16 vCPUs (AMD EPYC).", "Together these used 32 vCPU-minutes."]}}